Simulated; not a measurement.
{"formula": "Ca2(Cl2)(SO4)2", "space_group": "C2/m", "property": "refractive index and optical absorption", "method": {"name": "r²SCAN by independent particles, moved to HSE06's gap, without excitons, local fields, phonons or spin–orbit coupling", "program": "dft", "known_error": "In our tests on 54 crystals with direct gaps over 1.2 eV, it missed the refractive index measured below the gap by 3% on average, while Abbe numbers were about a quarter too high, and absorption near the edge was often only half the measured."}, "notes": ["Local fields, which are strong in a molecule or a molecular ion, would lower the index most along its bonds, and can halve the birefringence.", "The onsets share the error of HSE06's gap. In our tests on 150 semiconductors to which it gave 1 to 4 eV, HSE06 missed the measured gap by 0.3 eV on average, and was up to about 1 eV too narrow in ionic ones.", "Coordinates of k are in the reciprocal axes of the conventional cell.", "The remaining notes are on the crystal's structure and ground state.", "The gap in r²SCAN is typically 20 to 30% too narrow, by our tests."], "structure": {"cell": {"a": 11.053, "b": 6.241, "c": 6.553, "beta": 100.75}, "sites": [["Ca", "4i", 0.2023, 0, 0.3158], ["S", "4i", 0.139, 0, 0.7539], ["Cl", "4i", 0.4836, 0, 0.8459], ["O", "4i", 0.0061, 0, 0.7442], ["O", "4i", 0.2052, 0, 0.969], ["O", "8j", 0.1762, 0.1894, 0.6393]], "relaxed_in": "r²SCAN", "starting_structure": "a calculated one from the Alexandria database"}, "values": {"refractive_index_at_long_wavelengths": 1.6, "electronic_permittivity": 2.56, "refractive_index_at_589_nm": 1.62, "refractive_index_at_589_nm_by_polarisation": {"along b": 1.57, "along a": 1.58, "perpendicular to the ab plane": 1.69}, "birefringence_at_long_wavelengths": 0.122, "birefringence_at_589_nm": 0.129, "abbe_number": 62, "onset_of_direct_absorption_at_1_per_μm_eV": 4.23, "onset_above_band_gap_eV": 0.34, "onset_of_direct_absorption_at_10_per_μm_eV": 8.99, "direct_absorption_at_589_nm_per_μm": 0, "efficiency_of_an_ideal_solar_cell_0.5_μm_thick_by_direct_absorption_percent": 0.0}, "ground_state": {"method": "r²SCAN", "program": "dft", "energy_above_hull_meV_per_atom": 78, "magnetic_order": "none"}, "notes_on_the_results": {"notes": ["Every transition is moved up by 1.40 eV, which makes the least direct gap 3.97 eV, as in HSE06. The band gap in HSE06 is 3.89 eV, and without phonons nothing is absorbed between the two.", "The transition across r²SCAN's least direct gap, at the zone-boundary point k = (1, 0, −0.5), is forbidden or nearly so: its Kane energy 2|p|²/m is under 0.01 eV. No transition at that point up to 3.0 eV higher has a mean Kane energy of 1 eV.", "Some polarisation reaches 1 per μm at 4.20 eV, and at 4.28 eV all of them do, a spread of 0.08 eV. The first polarisation lies at 27° from a and the last at 13° from c, 87° apart.", "Up to 11 eV, the mean ε₂, smoothed by 0.1 eV, has peaks of 0.19 at 4.6 eV, 0.18 at 6.7 eV and 5.2 at 9.6 eV."]}, "run_times": {"this_property": ["HSE06 single point with band energies (14 atoms, 48 k-points, bands at 4 k-points): 27 s on 16 vCPUs (Intel Xeon).", "r²SCAN single point with independent-particle optics (14 atoms, 72 k-points, 104 bands, k·p interpolation between the k-points): 94 s on 4 vCPUs (Intel Xeon).", "r²SCAN single point with independent-particle optics (14 atoms, 72 k-points, 1 k-point for the optics, 34 empty bands): 21 s on 4 vCPUs (Intel Xeon).", "Together these used 15 vCPU-minutes."]}}